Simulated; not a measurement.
{"formula": "NiZr2S4", "space_group": "Cm", "property": "spontaneous polarisation and its reversal", "method": {"name": "r²SCAN, with a search for a non-polar structure from which the Berry phase could be followed, at 0 K", "program": "The DFT code, with our own scripts for that search", "known_error": "In our tests on eight crystals a second program repeated the reference's energy within about 4 meV per atom, but those references all had sound paths to their crystals, and lay less than 200 meV per atom above them."}, "notes": ["The reference was relaxed with its symmetry held, and is given with its own axes, origin and order of sites.", "References were sought only in the crystal's primitive cell. An antipolar order that needs a larger cell wasn't tried, and could lie far lower, even below the crystal."], "caution": "Some of these results are doubtful; see the notes after them.", "values": {"spontaneous_polarisation_μC_per_cm2": null, "switching_barrier_upper_bound_meV_per_atom": null, "polar_well_depth_upper_bound_meV_per_atom": null, "ideal_switching_field_upper_bound_MV_per_cm": null, "reference_energy_above_the_crystal_meV_per_atom": 188, "reference_structure": {"space_group": "C2/m", "cell": {"a": 13.088, "b": 3.668, "c": 6.666, "beta": 117.25}, "sites": [["Ni", "2a", 0, 0, 0], ["Zr", "4i", 0.2742, 0, 0.785], ["S", "4i", 0.1286, 0, 0.3358], ["S", "4i", 0.3645, 0, 0.2065]]}}, "structure": {"cell": {"a": 13.239, "b": 3.687, "c": 6.316, "beta": 118.49}, "sites": [["Ni", "2a", 0, 0, 0], ["Zr", "2a", 0.1767, 0, 0.8499], ["Zr", "2a", 0.6725, 0, 0.3342], ["S", "2a", 0.0494, 0, 0.3883], ["S", "2a", 0.3019, 0, 0.3035], ["S", "2a", 0.5443, 0, 0.8753], ["S", "2a", 0.8029, 0, 0.807]], "relaxed_in": "r²SCAN", "starting_structure": "a calculated one from the Materials Project"}, "ground_state": {"method": "r²SCAN", "program": "dft", "energy_above_hull_meV_per_atom": 0, "magnetic_order": "none"}, "notes_on_the_results": {"notes": ["No polarisation or barrier is given. The reference is a non-polar structure halfway to the reversed crystal, but it has no gap, or one under 0.15 eV, in r²SCAN (whose gaps are usually too narrow). Each atom is taken straight to a nearby place of its kind in the reversed copy, so routes on which a group turns far, and most on which layers slide, aren't tried.", "With no path to it, a reference this high says little of how firmly the crystal is polar, and no depth is given for the polar well.", "The search went on to far references, which take a large shear, or a shift of over 1.2 Å for some atom or 0.56 Å as a root mean square, but any that DFT was given couldn't be relaxed, or changed too far as it relaxed.", "Of three far references that were found, DFT was given only the nearest two.", "The remaining notes are on the crystal's structure and ground state.", "In r²SCAN, a gap as narrow as this crystal's is often half the real one, or less."]}, "run_times": {"this_property": ["r²SCAN relaxation, 6 runs (7 atoms): from 11 s (288 k-points, 5 steps) to 30 s (160 k-points, 23 steps) on 16 vCPUs (AMD EPYC), summing to 2.1 min.", "r²SCAN relaxation, 3 runs (7 atoms, 135 k-points): from 9 s (2 steps) to 34 s (17 steps) on 4 vCPUs (AMD EPYC), summing to 63 s.", "r²SCAN single point, 2 runs (7 atoms): 13 s (288 k-points) and 16 s (672 k-points) on 4 vCPUs (AMD EPYC).", "r²SCAN single point (7 atoms, 768 k-points): 12 s on 16 vCPUs (AMD EPYC).", "r²SCAN single point with band energies, 2 runs (7 atoms, 200 k-points): 8 s (bands at 242 k-points) and 18 s (bands at 1,587 k-points) on 16 vCPUs (AMD EPYC).", "r²SCAN single point with band energies (7 atoms, 200 k-points, bands at 27 k-points): 12 s on 4 vCPUs (AMD EPYC).", "The learned potential PET-OMat, screening of polarisation-switching paths (7 atoms, 3 paths): 12 s on 4 vCPUs (Intel Xeon).", "Together these used 51 vCPU-minutes."]}}